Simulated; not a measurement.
{"fragment": "CH4", "formula": "CH4", "covered_by": "C*, 6 in the cell, or 5.4 a nm²", "face": "Mo(321)", "about": "Part of a network of reactions for the thermal atomic layer deposition of Mo on itself. The slab was cut from the crystal at rev-vdW-DF2's lattice (a = 3.149 Å), and is 8.2 Å thick, with its lowest 45% of atoms held. It has narrow (110) terraces, between close-packed steps. In rev-vdW-DF2's tests of this slab with Cl, CO and an adatom, a finer k-mesh than the energies' moved an energy of adsorption by up to 0.02 eV (0.9%), a wider cell (where the site was the same) by 0.010 eV (0.5%), and more held layers by 0.007 eV (0.4%), where the percentages are of those energies' mean size.", "method": "Plane-wave PAW DFT in our DFT code. rev-vdW-DF2 made the structures and vibrations, from starts that learned potentials proposed, and r²SCAN+rVV10, optB88-vdW and RPBE are single points on those structures. optB88-vdW is close kin to rev-vdW-DF2, so their agreement shows little. RPBE has no dispersion, so it binds large fragments too weakly, to the slab and to each other. A star marks what is adsorbed. Energies are electronic, with no zero-point energy unless they say so. PET-MAD ran with D3 dispersion. The slab is Mo66, with its lowest 30 atoms held, in a cell of 1.11 nm² by 25 Å, with a dipole correction. Its k-mesh is 2×2 shifted for structures and 3×3 for energies, which are extrapolated from a Gaussian smearing of 0.2 eV. Each energy had a search for lower electronic states. rev-vdW-DF2's also tested for a magnet, and the other methods have spin only where it found one. In a bond or a structure the slab's atoms are marked (s) and the layer's (l), and z is from the slab's highest atom under the layer alone. Atoms count as bonded within 1.22 times the sum of their covalent radii plus 0.1 Å, and hollows of different stacking aren't told apart. Wavenumbers are with the slab held still, so by the reduced mass the stretch of a bond to one of its atoms is too low, by up to about half where that atom is much the lighter. The layer is held still too, so the stretch of a heavy atom's bond to one of its light atoms can be several times too low. The layer's copies are spectators, and whatever the equation names is added to them. Every structure has that same count, which stay whole on the slab but are arranged anew, and its energy is taken against the layer alone, as its own search arranged it, which needn't be the lowest way. What is added can squeeze the spectators into the rest of a small cell, which can cost more than on a wide face at this coverage. Only a metal atom that is added, bare or in a complex, may bond to spectators, and not if one of its ligands is their like. Any other bond to one counts as another species, and so as another step. Whether such a layer would form, or last at a process's temperature, isn't tested here.", "the_layer_alone_in_rev-vdW-DF2": {"copies_by_their_bonds": {"C to 5 Mo": 5, "C to 4 Mo": 1}, "it_rebuilds_the_face": "It moves atoms of the slab by up to about 1.0 Å."}, "known_errors": ["Against 9 binding energies of H, O and small molecules on Ru, Rh and Ir, derived from measurements, the mean absolute error was 0.33 eV (29% of the mean size) in rev-vdW-DF2, 0.49 (43%) in r²SCAN+rVV10, 0.33 (29%) in optB88-vdW and 0.29 (25%) in RPBE. In rev-vdW-DF2, all of them were too strong. RPBE's error is mostly that of NH₃ and two alkanes, which it binds too weakly or not at all. In rev-vdW-DF2, 7 differences between them of over 0.2 eV (0.61 on average) were 25% off, and 100% had the right sign. So rev-vdW-DF2 missed our pass mark (0.2 eV and 25%, with differences under 50% off and 85% right in sign). Trends between faces are barely tested. No measured case had a halogen, a precursor or a large ligand, or was on Mo or a compound.", "That check is of clean faces. Among spectators only two values were checked, water's binding among O on Ru and CO's barrier to burning among O on Rh (with 0.44 of a layer, against the measured 0.5), and the mean absolute error was 0.18 eV (20% of the mean size) in rev-vdW-DF2, 0.33 (37%) in r²SCAN+rVV10, 0.18 (21%) in optB88-vdW and 0.27 (30%) in RPBE. These are too few for a pass.", "A lower arrangement may exist. A fragment that is no step's reactant has seldom had such a start.", "Of 161 random states and tops on covered faces, a search twice as long from another seed found one lower by over 0.1 eV for 29 (18%), by 1.12 eV at most, and only a higher one for 25. It found one for 1 of the 2 that had none.", "In 14 random cases with no spin in the narrower cells, VASP's r²SCAN+rVV10 gave the saddles' heights over their two ends within 0.008 eV of this program's on average (1.0% of their mean size), and 0.04 eV at worst."], "search": "The learned potential PET-MAD relaxed 124 starts, and then 64 changes to the lowest. Some were set aside, as two spectators came within bonding distance (1 start). Another learned potential relaxed the lowest again. DFT relaxed 5 of the proposed structures.", "reaction": "CH4(g) → CH4*", "its_energy_eV": {"covered": {"rev-vdW-DF2": -0.43, "r²SCAN+rVV10": -0.54, "optB88-vdW": -0.45, "RPBE": -0.04, "range": "0.50 eV, 137% of their mean size (0.11 eV without RPBE)", "signs": "agree"}, "clean": {"rev-vdW-DF2": -0.23, "r²SCAN+rVV10": -0.34, "optB88-vdW": -0.25, "RPBE": 0.11}}, "rise_from_the_clean_face_eV": {"rev-vdW-DF2": -0.2, "r²SCAN+rVV10": -0.21, "optB88-vdW": -0.2, "RPBE": -0.15, "range": "0.06 eV, 32% of their mean size (0.01 eV without RPBE)", "signs": "agree"}, "in_rev-vdW-DF2": {"bonded": "C to 1 Mo", "bonded_on_the_clean_face": "no bond to the slab", "bonds_to_the_slab_Å": {"C1–Mo(s)": [2.55]}, "own_bonds_Å": {"C1–H2": 1.12, "C1–H3": 1.1, "C1–H4": 1.12, "C1–H5": 1.09}, "bader_charge_e": -0.03, "bader_charges_e": {"C1": -0.12, "H2": -0.01, "H3": 0.06, "H4": -0.01, "H5": 0.04}, "work_function_eV": {"the_layer_alone": 4.44, "with_it": 4.0}, "wavenumbers_cm-1": "66 78 110 174 224 462 1161 1306 1338 1431 1520 2664 2774 3010 3076", "to_the_nearest_spectators_Å": ["C1–C(l) 4.20", "H4–C(l) 4.35", "H2–C(l) 4.40"], "structure_Å": "C1 0.00 0.00 2.07; H2 -0.61 0.67 1.42; H3 0.92 0.56 2.28; H4 0.34 -0.96 1.60; H5 -0.56 -0.23 2.98; Mo(s) -1.05 -0.89 -0.08; C(l) -2.95 -1.34 -0.60; C(l) 3.64 -2.95 -0.43; C(l) 1.02 4.26 -0.53"}, "notes": ["CH4* is bound differently on the clean face (no bond to the slab), so the two faces' values are of unlike states."], "notes_on_the_results": {"doubts": ["CH4*, with the layer, moves an atom of the slab by about 0.92 Å, so it doesn't simply lie on the face as that was cut."]}, "run_times": ["a search for a fragment's layers with the learned potential PET-MAD (84 atoms): 1,923 s on 16 vCPUs (AMD EPYC).", "anneals by molecular dynamics, and relaxations with a learned potential, and not DFT (72 atoms): 111 s on one shared H100.", "relaxations with a learned potential, and not DFT, 2 runs (72 to 77 atoms): 1 to 2 s each on one shared H100.", "rev-vdW-DF2 relaxation of a slab in our DFT code, 10 runs (72 to 77 atoms): 76 to 1,325 s each on 16 vCPUs (AMD EPYC, Intel Xeon).", "rev-vdW-DF2 single point on a slab in our DFT code, with a search for lower electronic states, 6 runs (72 to 77 atoms): 78 to 1,031 s each on 16 vCPUs (AMD EPYC, Intel Xeon).", "a search for a fragment's poses with the learned potential PET-MAD (71 atoms): 115 s on 16 vCPUs (AMD EPYC).", "a search for a fragment's poses among spectators with the learned potential PET-MAD (77 atoms): 756 s on 16 vCPUs (Intel Xeon).", "r²SCAN+rVV10 single point on a slab in our DFT code, with a search for lower electronic states, 3 runs (72 to 77 atoms): 182 to 310 s each on 16 vCPUs (AMD EPYC, Intel Xeon).", "optB88-vdW single point on a slab in our DFT code, with a search for lower electronic states, 3 runs (72 to 77 atoms): 54 to 142 s each on 16 vCPUs (AMD EPYC, Intel Xeon).", "RPBE single point on a slab in our DFT code, with a search for lower electronic states, 3 runs (72 to 77 atoms): 47 to 83 s each on 16 vCPUs (AMD EPYC, Intel Xeon).", "rev-vdW-DF2 force constants of an adsorbate by finite differences in our DFT code (77 atoms): 389 s on 16 vCPUs (AMD EPYC)."]}